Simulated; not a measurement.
{"property": "core-level binding energies and their shifts (XPS)", "molecule": "InI3", "molecule_name": "indium triiodide", "structure_from": "One conformer of a single free molecule, which r²SCAN+rVV10 in our DFT code relaxed from the learned potential OrbMol's. Some such vapours are largely dimers, and some of these compounds may never have been made.", "series": ["Core levels of compounds of In, as free molecules, changing the ligands", "Core levels of the compounds MI3, as free molecules, changing the central atom M"], "definition": "A binding energy is the energy that takes one electron out of that atom's core shell, with the other electrons relaxed and the nuclei held, as in the main line of an X-ray photoelectron spectrum (XPS). It counts from the vacuum level. A shift is this line less the other, so that a positive one is a higher binding energy. Its initial-state part is the change in the depth of the shell's Kohn–Sham level without a hole, and its final-state part is the rest, which is negative where the hole is better screened. Satellites, multiplets and vibrations are left out.", "method": "Plane-wave PAW DFT in VASP 6.6.1, in r²SCAN, HSE06, RPBE and PBEsol, all on that one structure, with a cutoff of 450 eV, real-space projectors, Gaussian smearing of 0.05 eV and a cube 15 Å wide, with the Coulomb kernel cut off. The PAW files are In_d and I. Each energy is the difference of two self-consistent total energies, with and without the hole (ΔSCF). The hole is spherical and has no spin, and the rest of the core is frozen. The runs have no spin. The electron leaves the molecule. With a hole the bands' fillings are held, with few or no empty bands, so VASP's warnings of too few bands and of their order are expected. The energy is minimised until a step gains under 3 meV, or for at most 40 steps (twice, if those still gain over 30), in PBEsol from the ground state's orbitals, and then in each other functional from the last one's. That aims at the state which grows out of the ground state, though where the hole pulls an empty level down, electrons can drift into it. Charges are Bader's, from critic2, and count the hole's own. They're only a rough guide to a shift, since a hole makes its atom's basin swell, and the border between two atoms of one element moves easily.", "scale": "The calculation gives only differences, so each functional is made to match one measured line of each element, which no shift depends on: In 3d5/2 at 443.9 eV from the Fermi level in indium (as given by the X-Ray Data Booklet), with HSE06 made to match r²SCAN on InMe3 gas instead; I 3d5/2 at 627.56 eV in HI gas (as given by Beach, 1985). ", "known_errors": "Our lab check was on free molecules. r²SCAN missed 90 measured shifts between two gases or two atoms of one by 0.14 eV on average, or 7% of their mean size (HSE06 by 0.16 eV, RPBE by 0.21 eV and PBEsol by 0.17 eV), and by 0.8 at most, and had the right sign in 86 of the 86 of 0.2 eV or more. That met our own marks. It didn't cover all of this molecule's elements. The scale of In is set in a metallic crystal, and carries over to other materials less well. On such scales r²SCAN's binding energies of gases were off from measurements by -0.1 to +0.1 eV for Sn, -1.2 to -0.3 eV for Ti, -1.1 to -0.3 eV for Cr, +0.3 to +0.4 eV for Fe and +0.2 to +0.9 eV for Co (at most 0.3%), and no other element was tested. A distance between such a line and another element's has that error too, and shifts between like compounds should be surer. On the molecules by which we chose the PAW files, r²SCAN's shifts differed on average from those of all-electron PySCF, whose whole core relaxes, by 0.04 eV for In (2%; 3 molecules; 0.08 eV in the final-state part alone) and 0.05 eV for I (1%; 3 molecules; 0.32 eV in the final-state part alone). A line also depends on its structure: bonds 0.02 Å shorter moved one molecule's Hf 4f by 0.22 eV.", "second_code": "PySCF repeated the shifts on the same structures, also with a spherical hole that has no spin, but always in the line's own shell, and with the whole core relaxed. Its r²SCAN has all electrons, scalar relativity (X2C), and Dyall's triple-zeta basis, with its core functions on the hole's atom. That missed 84 of our check's measured shifts by 0.14 eV on average, or 7%, where VASP's r²SCAN missed them by 0.13.", "lines": [{"line": "In 3d5/2", "atom": "In1", "which_is": "In bonded to 3 I", "atoms_like_it_with_itself": 1, "bond_lengths_ang": {"I": [2.64, 2.64, 2.64]}, "binding_energy_eV": {"r²SCAN": 452.42, "HSE06": 452.47, "RPBE": 452.16, "PBEsol": 452.28}, "shifts": [{"from": "free InMe3's In bonded to 3 C", "eV": {"r²SCAN": 1.93, "HSE06": 1.98, "RPBE": 1.77, "PBEsol": 1.78}, "initial-state_part_in_r²SCAN_eV": 2.54, "final-state_part_in_r²SCAN_eV": -0.61}], "that_shift_in_PySCF": {"eV": {"r²SCAN": 1.92}}, "in_r²SCAN": {"bader_charge_without_and_with_the_hole_e": [1.09, 1.25]}}, {"line": "I 3d5/2", "atom": "I2", "which_is": "I bonded to In", "atoms_like_it_with_itself": 3, "bond_lengths_ang": {"In": [2.64]}, "binding_energy_eV": {"r²SCAN": 626.33, "HSE06": 626.35, "RPBE": 626.26, "PBEsol": 626.36}, "shifts": [{"from": "free HI's I bonded to H", "eV": {"r²SCAN": -1.23, "HSE06": -1.21, "RPBE": -1.3, "PBEsol": -1.2}, "initial-state_part_in_r²SCAN_eV": 0.03, "final-state_part_in_r²SCAN_eV": -1.26}], "that_shift_in_PySCF": {"eV": {"r²SCAN": -1.15}}, "in_r²SCAN": {"bader_charge_without_and_with_the_hole_e": [-0.36, 0.23]}}], "agreement_of_the_functionals": {"shifts_whose_sign_they_agree_on": 2, "shifts_whose_sign_they_disagree_on": 0, "their_mean_span": "0.15 eV, or 10% of the shifts' mean size"}, "structure": {"about": "In Å. The atoms with lines are numbered.", "atoms": ["In1 0.00 0.00 0.00", "I2 1.38 -0.07 2.26", "I -2.52 -0.81 -0.04", "I 1.14 0.89 -2.21"]}, "run_times": ["a molecule's ground state and core hole in PySCF, in r²SCAN, 2 runs (4 atoms): 78 to 85 s each on 16 vCPUs (AMD EPYC)."]}